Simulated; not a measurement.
{"formula": "RbNaB2Br8", "space_group": "R-3", "property": "Bader charges", "method": {"name": "r²SCAN+rVV10, with Bader's analysis of the density", "program": "our DFT code", "known_error": "In our tests on over 100 crystals, our DFT code's and VASP's mean charges of an element differed by 0.01 e in the median, and by about 0.3 e at most, in perchlorates, where our DFT code's match a calculation with all the electrons."}, "notes": ["A Bader charge is not an oxidation state: in a salt it's usually smaller, and in an alloy it also counts how the atoms share the space.", "Our own script averages the atoms' charges, and gives any maximum of the density on a bond between two like atoms of a non-metal or metalloid to those atoms.", "The remaining notes are on the crystal's structure and ground state.", "The gap of a halide in r²SCAN+rVV10 is typically 25 to 35% too narrow, by our tests."], "structure": {"cell": {"a": 6.442, "c": 28.113}, "sites": [["Rb", "3a", 0, 0, 0], ["Na", "3b", 0, 0, 0.5], ["B", "6c", 0, 0, 0.2534], ["Br", "6c", 0, 0, 0.325], ["Br", "18f", 0.0259, 0.31, 0.7702]], "relaxed_in": "r²SCAN+rVV10", "starting_structure": "a calculated one from the Alexandria database"}, "values": {"mean_charges_e": {"Rb": 0.87, "Na": 0.88, "B": 1.52, "Br": -0.6}, "mean_basin_volumes_Å3": {"Rb": 28.2, "Na": 10.0, "B": 4.5, "Br": 36.2}}, "ground_state": {"method": "r²SCAN+rVV10", "program": "our DFT code", "energy_above_hull_meV_per_atom": 0, "magnetic_order": "none"}, "run_times": {"this_property": ["Our DFT code, r²SCAN+rVV10 single point with Bader charges (12 atoms, 196 k-points): 13 s on 16 vCPUs (Intel Xeon)."]}}